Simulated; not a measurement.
{"title": "Ga(CH₃)₂* → GaCH₃* + CH₃*, at neighbouring atoms of two dimers in one row (Si–Ga(CH₃)₂ and Si–CH₃) on Si(001)-2×1", "sort": "decomposition of an adsorbed fragment", "process": "epitaxy on Si from the vapour, or its doping, pretreatment or contamination", "equation": "Ga(CH₃)₂* → GaCH₃* + CH₃*", "surface": "Si(001)-2×1: rows of dimers, eight to a cell. It is clean but for the reacting site. The site is neighbouring atoms of two dimers in one row (Si and Si), of which the first bears Ga(CH₃)₂ and the second CH₃. In the equation, * marks a group on the surface.", "series": [{"series": "decomposition of an adsorbed fragment, as the site changes (reaction: Ga(CH₃)₂* → GaCH₃* + CH₃*; crystal: Si; face: (001)-2×1; cover of the other sites: none; other atom's group: CH₃)", "what_changes": "the site", "here": "at neighbouring atoms of two dimers in one row (Si–Ga(CH₃)₂ and Si–CH₃)"}, {"series": "decomposition of an adsorbed fragment, as the reaction changes (crystal: Si; face: (001)-2×1; cover of the other sites: none; site: neighbouring atoms of two dimers in one row; other atom's group: CH₃)", "what_changes": "the reaction", "here": "Ga(CH₃)₂* → GaCH₃* + CH₃*, at neighbouring atoms of two dimers in one row (Si–Ga(CH₃)₂ and Si–CH₃)"}, {"series": "decomposition of an adsorbed fragment, as the crystal changes (reaction: Ga(CH₃)₂* → GaCH₃* + CH₃*; face: (001)-2×1; cover of the other sites: none; site: neighbouring atoms of two dimers in one row; other atom's group: CH₃)", "what_changes": "the crystal", "here": "Si, at neighbouring atoms of two dimers in one row (Si–Ga(CH₃)₂ and Si–CH₃)"}], "method": {"slab": "The slab has 7 atomic layers, and was built at the bulk's r²SCAN+rVV10 lattice constants. Its lowest two layers are held, as is the underside's ending of H. The top's reconstruction and cover were chosen, and weren't tested against others. For this record DFT relaxed all but the 64 held atoms of the slab's 157 (GaSi₁₁₂C₃H₄₁), in a periodic cell of 15.37 by 15.37 Å at 90° (2.36 nm²) that is 25 Å high. Any DFT that went into making the slab beforehand, as for its lattice constants, was done in our DFT code, another plane-wave PAW code.", "dft": "Plane-wave PAW DFT in VASP 6.6.1, with a cutoff of 500 eV, the single k-point (0.25, 0.25), Gaussian smearing of 0.02 eV and a dipole correction. The PAW datasets are VASP's C_GW_new, Ga_d, H_GW and Si, whose projectors are applied in real space on slabs. Structures were converged on r²SCAN+rVV10's own forces, to 0.03 eV/Å unless a doubt says otherwise, by our optimiser, in which a learned potential only chooses the next point. Each energy is then a single point from a fresh start, with its total moment held at a whole number. Where a closed shell on a slab had orbitals that polarise easily, or a narrow gap, a start with opposed moments was tried too, and a triplet if that won, if the gap was narrow or, in r²SCAN+rVV10, if one atom had filled and empty levels close together. A molecule with a small gap was tried at other total moments. Other methods began from r²SCAN+rVV10's moments, and on a slab kept an open shell's total. The lowest state is given, and that search can miss a lower one. The values in HSE06-D3(BJ), rev-vdW-DF2 and RPBE are such single points on r²SCAN+rVV10's structures, and not those methods' own minima or saddles. RPBE has no dispersion term, so can put a state that dispersion binds, as it does a large adsorbed molecule, far too high. Short launches in RPBE start each run, seed its spins, and print the charges of r²SCAN+rVV10's orbitals, which they then hold still. Their energies and forces, of which VASP can warn, aren't used.", "search": "Paths were searched with the potential PET-MAD (PET-MAD-S 1.6, learned from r²SCAN without spin), with D3(BJ) added. From 13 choices of reacting atoms it relaxed 112 poses with the bonds half made, tried to climb from 16 of them to saddles, and drove the bonds from 10 other starts, and found 10 paths, repeats included. The choices were of these sorts: the group's CH₃ moves to a surface Si atom that is bonded to its site, and its Ga atom bonds to a surface Si atom that is bonded to its site; the group's CH₃ moves to a surface Si atom that is bonded to its site, and its Ga atom bonds to a surface Si atom that is two bonds from its site; the group's CH₃ moves to a surface Si atom that is bonded to its site, and its Ga atom bonds to a surface Si atom that is three or more bonds from its site; the group's CH₃ moves to a surface Si atom that is two bonds from its site, and its Ga atom bonds to a surface Si atom that is bonded to its site; the group's CH₃ moves to a surface Si atom that is two bonds from its site, and its Ga atom bonds to a surface Si atom that is three or more bonds from its site; the group's CH₃ moves to a surface Si atom that is three or more bonds from its site, and its Ga atom bonds to a surface Si atom that is bonded to its site; the group's CH₃ moves to a surface Si atom that is three or more bonds from its site, and its Ga atom bonds to a surface Si atom that is two bonds from its site; the group's CH₃ moves to a surface Si atom that is three or more bonds from its site, and its Ga atom bonds to a surface Si atom that is three or more bonds from its site. 5 of the lowest paths were then tried in DFT. The record gives one that runs downhill from the gas if there is one, and otherwise the lowest, preferring those without side reactions. Each saddle has a negative curvature in DFT, and was followed down on both sides. A lower path, or another reaction altogether, may exist.", "zero_point_terms": "They are harmonic, from the vibrations of 17 atoms at and around the reacting bonds, with all the others held. Each is for r²SCAN+rVV10's own states, and needn't suit a method whose value is between others. DFT's are from central differences of 0.03 Å, which soften the turning of an X–H, so that a free H₂'s or HF's reads up to about 200i cm⁻¹. "}, "known_errors": ["This sort of step missed our check against measurements. Against a barrier that we estimated from the measured lifetime of SiH₃ on Si(001) and an assumed prefactor, with zero-point terms added and the lowest of our mechanisms, r²SCAN+rVV10 was 0.34 eV too low (36% of its size). On the same structures the error was 0.34 eV (37%) in HSE06-D3(BJ), 0.53 eV (56%) in rev-vdW-DF2, 0.40 eV (43%) in RPBE. These checks, and any counts of repeated searches, are from calculations in our DFT code, another code. On our DFT code's structures for 81 cases, VASP's barriers and energies differed from that code's by a mean 0.016 eV in r²SCAN+rVV10 (1.4% of their mean size), by 0.009 eV or less in HSE06-D3(BJ) and RPBE (under 1%), and by 0.031 eV in rev-vdW-DF2 (3%). In the 38 quickest of 64 cases that were repeated whole, r²SCAN+rVV10's values differed by a median 0.013 eV (1%). But three of those searches ended with another path or site, and had values up to fourfold, or 1.5 eV, apart.", "In 94 random steps of this kind, a second search with two to four times the tries found a path more than 0.1 eV lower, or one with no barrier, in 6, where barriers averaged 1.0 eV. Six slower ones hadn't ended, and neither search can find a mechanism that wasn't among its routes.", "In our DFT code, a finer k-mesh moved barriers and reaction energies by under 0.01 eV on average (under 1%), and by 0.17 eV at most.", "Energies are electronic ones, extrapolated to no smearing, with no zero-point, thermal or entropy terms and no spin–orbit coupling. They hold for this slab and coverage, and the slab's size wasn't varied for this case."], "doubts": ["Some of these results are doubtful; see the notes after them."], "reacting_bonds": {"site_and_mechanism": "the group's CH₃ moves to a surface Si atom that is two bonds from its site, and its Ga atom bonds to a surface Si atom that is bonded to its site", "bonds_to_form": ["C150–Si7", "Ga149–Si12"], "bonds_to_break": ["Ga149–C150"]}, "outcome": "One saddle was found on the path.", "values": [{"quantity": "barrier", "definition": "The energy of the saddle less that of the surface before the step. The path itself starts 0.24 eV above the latter, and no barrier between those two was calculated.", "eV": {"r²SCAN+rVV10": 0.6, "HSE06-D3(BJ)": 0.6, "rev-vdW-DF2": 0.36, "RPBE": 0.46}, "agreement": "The slab's 3 methods with dispersion span 0.24 eV, or 40% of r²SCAN+rVV10's value.", "zero_point_term_to_add_eV": {"r²SCAN+rVV10": -0.03}}, {"quantity": "reverse barrier", "definition": "The energy of the saddle less that of the path's end.", "eV": {"r²SCAN+rVV10": 1.07, "HSE06-D3(BJ)": 0.97, "rev-vdW-DF2": 0.99, "RPBE": 0.97}, "agreement": "The slab's 3 methods with dispersion span 0.10 eV, or 9% of r²SCAN+rVV10's value.", "zero_point_term_to_add_eV": {"r²SCAN+rVV10": -0.05}}, {"quantity": "reaction energy", "definition": "The energy of the path's end less that of the surface before the step. It's negative where the step releases energy. The product is the minimum in which this path ends, and may not be the lowest.", "eV": {"r²SCAN+rVV10": -0.47, "HSE06-D3(BJ)": -0.37, "rev-vdW-DF2": -0.63, "RPBE": -0.51}, "agreement": "The slab's 3 methods with dispersion agree on the sign, and span 0.26 eV, or 55% of r²SCAN+rVV10's value. RPBE, without dispersion, has the same sign as r²SCAN+rVV10.", "zero_point_term_to_add_eV": {"r²SCAN+rVV10": 0.03}}, {"quantity": "reaction energy to the lowest product found", "definition": "The same equation's energy, to the lowest product of a separate search over sites and conformers, which a learned potential proposed and DFT relaxed. No path to that product was calculated. This case's series take this value. Its route or site, before it relaxed: the group's CH₃ moves to a surface Si atom that is three or more bonds from its site, and its Ga atom bonds to a surface Si atom that is two bonds from its site. In it Si7 is bonded to Si19, Si23, Si8 and Ga149; Si8 is bonded to C154, Si24, Si20 and Si7; Ga149 is bonded to C150, Si7, Si11 and Si23; C154 is bonded to H156, H157, H155 and Si8. It has unpaired, opposed spins, unlike the path's end.", "eV": {"r²SCAN+rVV10": -1.51, "HSE06-D3(BJ)": -1.5, "rev-vdW-DF2": -1.36, "RPBE": -1.27}, "agreement": "The slab's 3 methods with dispersion agree on the sign, and span 0.15 eV, or 10% of r²SCAN+rVV10's value. RPBE, without dispersion, has the same sign as r²SCAN+rVV10."}], "rate_constants": {"about": "log₁₀ of rates in s⁻¹ over one saddle at one site, by harmonic transition-state theory. Each takes its method's energies, and r²SCAN+rVV10's quantum vibrations of the atoms that the zero-point terms cover, with those under 50 cm⁻¹ raised to that. The spread is that of the methods with dispersion. It isn't the whole error, since tunnelling, other paths, anharmonic motion and the other atoms' entropy are left out. None is given where a barrier is too low for the theory, or from a molecule that the method binds by under 3kT. They haven't been checked against measurements, and aren't rates of growth or etching.", "tables": [{"of": "From the surface before the step over the saddle.", "rates": [{"celsius": 400, "log10_per_second": {"r²SCAN+rVV10": 8.4, "HSE06-D3(BJ)": 8.3, "rev-vdW-DF2": 10.1, "RPBE": 9.4}, "spread_in_decades": 1.8}, {"celsius": 600, "log10_per_second": {"r²SCAN+rVV10": 9.4, "HSE06-D3(BJ)": 9.3, "rev-vdW-DF2": 10.7, "RPBE": 10.1}, "spread_in_decades": 1.4}, {"celsius": 800, "log10_per_second": {"r²SCAN+rVV10": 10.0, "HSE06-D3(BJ)": 10.0, "rev-vdW-DF2": 11.1, "RPBE": 10.6}, "spread_in_decades": 1.1}, {"celsius": 1000, "log10_per_second": {"r²SCAN+rVV10": 10.4, "HSE06-D3(BJ)": 10.4, "rev-vdW-DF2": 11.4, "RPBE": 11.0}, "spread_in_decades": 1.0}]}, {"of": "Backwards from the path's end over the saddle.", "rates": [{"celsius": 400, "log10_per_second": {"r²SCAN+rVV10": 5.2, "HSE06-D3(BJ)": 5.9, "rev-vdW-DF2": 5.8, "RPBE": 5.9}, "spread_in_decades": 0.7}, {"celsius": 600, "log10_per_second": {"r²SCAN+rVV10": 7.0, "HSE06-D3(BJ)": 7.6, "rev-vdW-DF2": 7.5, "RPBE": 7.5}, "spread_in_decades": 0.6}, {"celsius": 800, "log10_per_second": {"r²SCAN+rVV10": 8.1, "HSE06-D3(BJ)": 8.6, "rev-vdW-DF2": 8.5, "RPBE": 8.6}, "spread_in_decades": 0.5}, {"celsius": 1000, "log10_per_second": {"r²SCAN+rVV10": 8.9, "HSE06-D3(BJ)": 9.3, "rev-vdW-DF2": 9.2, "RPBE": 9.3}, "spread_in_decades": 0.4}]}]}, "notes": ["HSE06-D3(BJ)'s exact exchange is on VASP's coarser grid (PRECFOCK = Fast). "], "states": {"about": "All of these are r²SCAN+rVV10's, unless a key names another method. An atom's number is its place in the cell, and a bonded neighbour is any atom within about 1.3 times the sum of the covalent radii, which at a saddle can be a mere contact. Energies count from the surface before the step, with any arriving gas far away. An imaginary wavenumber is from DFT's curvature along a direction that the optimiser's model gave, so its size is roughly a lower limit. An atom's moment is that within its Voronoi cell. A slab's gap and edges are those of the whole thin slab at its k-points, surface states and underside included, so they aren't the material's own. Those points omit Γ, so they can overstate even the slab's gap, and serve only to compare states. The dipole is the whole cell's, and is positive where its positive end is on top. Bader's charges are left out where their basins were doubtful, and on a slab with covalent bonds between like atoms, where their signs can mislead. Hirshfeld's are on another scale, and are usually several times smaller. ", "in_order": [{"state": "the surface before the step", "is": "a minimum", "energy_eV": 0.0, "lengths_Å": {"C150–Si7": 3.68, "Ga149–Si12": 3.97, "Ga149–C150": 1.97}, "bonded_neighbours_Å": {"Si7": "Si8 2.34, Si23 2.38, Si19 2.38, Ga149 2.80", "Si12": "Si24 2.33, Si28 2.34, Si11 2.40", "Ga149": "C154 1.97, C150 1.97, Si11 2.50, Si7 2.80", "C150": "H151 1.09, H153 1.09, H152 1.09, Ga149 1.97"}, "hirshfeld_charges_e": {"Si7": -0.05, "Si12": 0.02, "Ga149": 0.28, "C150": -0.24}, "moments_muB": {"cell": 0.0, "Si16": 0.61, "Si12": -0.58}, "gap_eV": {"r²SCAN+rVV10": 0.57, "HSE06-D3(BJ)": 0.91}, "band_edges_from_the_vacuum_eV": {"r²SCAN+rVV10": {"highest_filled": -5.07, "lowest_empty": -4.5}, "HSE06-D3(BJ)": {"highest_filled": -5.23, "lowest_empty": -4.32}}, "dipole_e_Å": -0.02}, {"state": "the path's start", "is": "a minimum", "energy_eV": 0.24, "lengths_Å": {"C150–Si7": 3.84, "Ga149–Si12": 4.1, "Ga149–C150": 1.96}, "other_bonds_since_the_reactants": "Si7–Ga149 parted"}, {"state": "the saddle", "is": "a saddle", "energy_eV": 0.6, "lengths_Å": {"C150–Si7": 2.55, "Ga149–Si12": 3.65, "Ga149–C150": 2.06}, "angles_deg": {"Ga149–C150–Si7": 78, "C150–Ga149–Si12": 140}, "bonded_neighbours_Å": {"Si7": "Si23 2.33, Si19 2.36, Si8 2.40, Ga149 2.92", "Si12": "Si28 2.29, Si24 2.32, Si11 2.37", "Ga149": "C154 1.96, C150 2.06, Si11 2.44, Si7 2.92", "C150": "H151 1.09, H152 1.09, H153 1.11, Ga149 2.06"}, "hirshfeld_charges_e": {"Si7": 0.11, "Si12": 0.07, "Ga149": 0.33, "C150": -0.21}, "gap_eV": {"r²SCAN+rVV10": 0.51, "HSE06-D3(BJ)": 0.81}, "dipole_e_Å": 0.2}, {"state": "the path's end", "is": "a minimum", "energy_eV": -0.47, "lengths_Å": {"C150–Si7": 1.89, "Ga149–Si12": 2.75, "Ga149–C150": 3.78}, "bonded_neighbours_Å": {"Si7": "C150 1.89, Si19 2.33, Si23 2.33, Si8 2.38", "Si12": "Si28 2.27, Si24 2.30, Si11 2.33, Si43 2.81, Ga149 2.75", "Ga149": "C154 1.97, Si8 2.47, Si11 2.66, Si12 2.75, Si24 3.00", "C150": "H152 1.09, H153 1.09, H151 1.09, Si7 1.89"}, "hirshfeld_charges_e": {"Si7": 0.09, "Si12": 0.03, "Ga149": 0.25, "C150": -0.2}, "gap_eV": {"r²SCAN+rVV10": 0.49, "HSE06-D3(BJ)": 0.81}, "dipole_e_Å": 0.15, "other_bonds_since_the_reactants": "Si8–Ga149, Si12–Si43 and Si24–Ga149 formed, and Si7–Ga149 parted"}]}, "structures": {"about": "Positions in Å of the reacting groups and the atoms that hold them, with the vacuum along +z. The slab is periodic in its plane, so two bonded atoms may be printed a cell apart. The minima and saddles are r²SCAN+rVV10's.", "the path's start": "Si7 8.66 3.82 14.50; Si8 10.88 3.87 15.24; Si11 8.36 7.69 14.99; Si12 10.70 7.73 14.54; Si19 7.77 1.79 13.80; Si23 7.78 5.81 13.69; Si24 11.42 5.67 13.75; Si28 11.46 9.78 13.83; Si43 9.60 9.58 12.32; Ga149 7.67 7.16 17.25; C150 6.73 5.45 17.40; H151 6.06 5.27 16.54; H152 7.47 4.64 17.41; H153 6.15 5.38 18.32; C154 8.08 8.28 18.80", "the saddle": "Si7 8.56 3.91 14.64; Si8 10.88 3.98 15.28; Si11 8.42 7.57 14.96; Si12 10.71 7.76 14.42; Si19 7.78 1.84 13.82; Si23 7.82 5.81 13.52; Si24 11.43 5.68 13.68; Si28 11.49 9.83 13.86; Si43 9.59 9.54 12.37; Ga149 8.60 5.92 16.75; C150 7.21 4.39 16.75; H151 6.43 4.26 16.00; H152 7.55 3.42 17.13; H153 6.71 4.88 17.60; C154 9.68 5.99 18.38", "the path's end": "Si7 8.16 3.81 14.89; Si8 10.53 4.05 15.04; Si11 8.54 7.50 15.02; Si12 10.69 7.81 14.20; Si19 7.76 1.82 13.74; Si23 7.75 5.74 13.66; Si24 11.43 5.72 13.57; Si28 11.50 9.88 13.79; Si43 9.59 9.58 12.33; Ga149 10.39 6.13 16.36; C150 7.39 3.85 16.61; H151 6.30 3.75 16.51; H152 7.75 3.00 17.21; H153 7.60 4.78 17.14; C154 11.65 7.07 17.55"}, "notes_on_the_results": {"doubts": ["A further relaxation, which began with an unpaired electron on each lone dangling bond, lowered the surface before the step by 0.15 eV in r²SCAN+rVV10, and the values use that form. The way to it wasn't calculated, and any other state with two such bonds may be too high by about as much."]}, "run_times": ["relaxations with the learned potential PET-MAD and D3(BJ) (157 atoms): 97 s on 8 vCPUs (Intel Xeon).", "r²SCAN+rVV10 relaxation in VASP, with the learned potential PET-MAD choosing the steps, 14 runs (157 to 160 atoms): 480 to 7,196 s each on 32 vCPUs (AMD EPYC, Intel Xeon).", "r²SCAN+rVV10 single point in VASP, after a rough start in RPBE, 16 runs (157 atoms): 3,428 to 7,642 s each on 32 vCPUs (AMD EPYC, Intel Xeon).", "search for the step's paths with the learned potential PET-MAD and D3(BJ) (157 atoms): 3,855 s on 16 vCPUs (AMD EPYC).", "r²SCAN+rVV10 search for saddles and their ends in VASP, with the learned potential PET-MAD choosing the steps (157 atoms): 14,470 s on 32 vCPUs (Intel Xeon).", "rev-vdW-DF2 single point in VASP, after a rough start in RPBE, 4 runs (157 atoms): 1,013 to 3,520 s each on 16 vCPUs (AMD EPYC, Intel Xeon).", "RPBE single point in VASP, after a rough start in RPBE, 4 runs (157 atoms): 720 to 1,052 s each on 16 vCPUs (AMD EPYC, Intel Xeon).", "HSE06-D3(BJ) single point in VASP, after a rough start in RPBE, 4 runs (157 atoms): 1,750 to 3,133 s each on 32 vCPUs (AMD EPYC).", "r²SCAN+rVV10 force constants by finite differences in VASP, 3 runs (157 atoms): 12,823 to 28,855 s each on 32 vCPUs (AMD EPYC, Intel Xeon).", "search for the lowest product with the learned potential PET-MAD and D3(BJ) (157 atoms): 410 s on 16 vCPUs (Intel Xeon)."]}